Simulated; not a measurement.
{"material": "amorphous SiO₂/largely crystalline HfO₂ with an oxide layer of 75% Rb and 25% Ti", "family": "dipole layers between amorphous silica and largely crystalline hafnia", "design": {"dopant": "Ti", "codopant": "Rb", "share": 75}, "added_cations_1e14_per_cm2": {"Rb": 5.44, "Ti": 1.81}, "method": "Learned potentials made this structure. NEP89 quenched the two films, and PET-MAD relaxed them, and then, with every mass set to 25 u, melted the middle of the stack at 5000 K, held it at 3200 K for 4.5 ps, cooled it to 1400 K in 9 ps and then to 100 K, and relaxed it. r²SCAN at 500 eV (PAW, Γ point, dipole correction) then relaxed it for up to 12 steps, towards 0.12 eV/Å. Atoms tagged 0 stayed where the potentials put them, and those tagged 2 moved as one body. The undoped stacks' and crystalline oxides' values were calculated beforehand in the DFT code, with the same PAW files. A threshold shift is the vacuum step of a blank, which is the same stack with a layer of HfO₂, less this stack's.", "check_against_measurements": "This method missed its check: for six elements, differences between mean shifts were 0.32 V off, where 0.25 was allowed and predicting no change gives 0.44. That supports a large change's direction, and not its size. The other quantities are unchecked. No measured shift was compared for Rb. Measured with Ti alone, in other stacks: about +0.25 V for 1 nm of its oxide (Maeng et al., Applied Physics Letters 96, 082905, 2010).", "limits": "There is no silicon channel, gate metal or fixed charge, and the layer was put at the interface by hand. The potentials have no explicit long-range electrostatics. PET-MAD's energies favour large dipoles more than r²SCAN's do, so it probably exaggerates differences between layers. The slab's free faces can set its gap. The melt's height is fixed by an assumed volume for each oxide, which the added thickness mostly repeats.", "note": "This is one small glass. Its step scatters from glass to glass by 0.6 to 1.2 V, depending on the layer, so only the mean of many is a prediction. A state's shares are as the DFT code divides it among the atoms, and another division would give other shares.", "zero_of_the_shifts": "The blank only adds HfO₂ to HfO₂, which should shift nothing, yet its vacuum step lies 0.26 ± 0.05 V from that of the stack with no layer, for an unknown cause. So the zero of these shifts is unsure by about that much, and those from the blank were mostly more negative than the measured ones.", "threshold_shift_of_all_cells_V": {"mean": -1.564, "standard_error": 0.106, "cells": 126, "mean_from_the_stack_with_no_layer": -1.302}, "r2SCAN": {"vacuum_step_hafnia_less_silica_eV": 0.771, "slab_gap_eV": 2.885, "highest_filled_state_shares": {"Si": 0.0, "O": 0.95, "Hf": 0.05, "Rb": 0.0, "Ti": 0.0}, "lowest_empty_state_shares": {"Si": 0.01, "O": 0.17, "Hf": 0.0, "Rb": 0.0, "Ti": 0.82}, "threshold_shift_V": -2.167, "largest_force_left_eV_per_angstrom": 0.047, "dopants": {"Rb": {"effective_coordination_number": 5.59, "oxygen_bond_angstrom": 2.875, "share_of_its_oxygens_on_Si": 0.58, "share_of_its_oxygens_on_Hf": 0.35}, "Ti": {"effective_coordination_number": 3.81, "oxygen_bond_angstrom": 1.856, "share_of_its_oxygens_on_Si": 0.5, "share_of_its_oxygens_on_Hf": 0.25}}, "Si_O_Si_bridges": 45, "oxygens_on_one_Si": 6, "O_O_bonds": 0}, "structure_from_the_learned_potentials": {"cell_angstrom": [10.5, 10.5, 29.0], "elements": "Si O O Si O O O O O O O O O O Si O O O O Si O Si O Si O O O Si O O Si O Si Si O O O O O Si O O Si Si Si Si Si O O O O O O Si Si O O O Si Si Si Si O O O O O O Si Si O O O O Hf O O Hf Hf O O Hf O O O O O Hf Hf O O Hf Hf O O Hf O O O O O Hf O O O Hf Hf Hf O O Hf O O O Hf O O O O O O O O Hf O Hf Hf Hf Hf O O O O O O O O Hf Hf Hf Hf O O O Rb Ti O Ti Rb O O Rb O Rb O Rb O Rb O", "tags": "100111110011010010000000101011011001100100010100000110010011110011111001221221222221111112221121211121212221121212221122112211212111221212221111111111111111111", "positions_angstrom": [[5.315, 4.684, 9.626], [6.033, 1.217, 6.177], [3.886, 8.082, 8.493], [0.644, 5.22, 11.072], [1.364, 9.303, 11.775], [10.201, 5.1, 12.38], [10.434, 10.433, 9.665], [8.075, 4.32, 11.32], [4.447, 2.524, 7.903], [1.002, 2.716, 5.14], [1.428, 3.834, 10.924], [7.616, 1.881, 11.219], [8.086, 0.843, 7.863], [1.547, 7.957, 9.637], [3.244, 1.565, 8.433], [6.092, 9.52, 7.709], [8.476, 3.982, 14.056], [9.304, 9.105, 7.912], [6.905, 5.936, 5.905], [1.547, 9.244, 5.744], [5.449, 5.414, 8.156], [9.769, 4.477, 8.373], [0.288, 3.91, 7.272], [2.596, 6.413, 5.867], [7.439, 9.967, 12.64], [10.462, 9.365, 5.465], [7.964, 10.164, 10.085], [6.982, 0.121, 6.879], [1.57, 6.45, 11.601], [6.35, 3.432, 9.566], [2.14, 1.703, 5.755], [7.791, 6.285, 12.715], [6.081, 6.281, 12.292], [4.805, 9.402, 8.68], [7.857, 9.764, 5.811], [8.949, 3.252, 9.111], [3.831, 4.272, 10.049], [8.753, 5.523, 7.682], [1.642, 5.239, 5.269], [2.942, 3.185, 10.93], [5.622, 3.816, 6.004], [9.032, 7.354, 5.848], [8.516, 5.862, 6.118], [8.121, 0.398, 11.557], [4.952, 2.414, 6.353], [10.411, 9.736, 11.193], [9.152, 8.893, 6.276], [4.192, 6.049, 5.847], [2.104, 0.169, 5.203], [2.278, 7.878, 5.162], [9.487, 4.816, 5.257], [2.816, 1.886, 9.924], [9.453, 8.456, 11.44], [5.515, 5.344, 6.52], [2.284, 7.912, 8.244], [5.203, 9.594, 10.244], [2.138, 6.531, 7.422], [2.01, 1.713, 7.391], [9.006, 10.384, 8.863], [2.027, 7.929, 11.185], [8.651, 4.817, 12.758], [7.775, 3.178, 10.26], [3.814, 0.082, 8.271], [1.738, 9.137, 7.347], [10.4, 5.387, 9.609], [9.718, 0.491, 12.007], [5.868, 5.697, 10.761], [3.324, 2.788, 12.379], [4.908, 8.94, 11.716], [0.465, 4.179, 5.682], [3.65, 2.209, 5.405], [4.819, 9.872, 13.026], [7.3, 10.121, 23.794], [2.052, 3.11, 23.811], [7.556, 8.335, 19.759], [2.052, 10.114, 23.799], [4.495, 6.607, 23.86], [2.283, 8.404, 19.647], [5.924, 3.11, 22.32], [9.739, 3.114, 23.857], [7.299, 3.117, 23.787], [0.679, 10.115, 22.327], [9.741, 6.617, 23.851], [1.084, 5.453, 17.99], [8.841, 5.285, 18.008], [8.691, 10.167, 20.032], [5.957, 1.219, 18.409], [5.091, 3.251, 18.333], [7.702, 4.855, 19.647], [2.052, 6.617, 23.81], [4.496, 3.105, 23.855], [0.681, 3.116, 22.336], [2.095, 5.003, 19.622], [3.426, 2.211, 18.525], [10.065, 4.865, 22.042], [5.0, 9.795, 18.342], [2.088, 8.362, 21.847], [6.193, 8.165, 18.22], [6.113, 9.926, 20.132], [3.374, 6.681, 20.096], [7.336, 8.364, 21.842], [10.076, 6.711, 18.595], [10.063, 8.366, 22.036], [0.873, 6.663, 20.218], [2.091, 4.867, 21.854], [8.594, 8.365, 23.424], [3.344, 1.357, 23.432], [7.554, 1.372, 19.744], [3.738, 4.826, 18.413], [7.338, 4.872, 21.838], [2.045, 1.349, 19.587], [4.495, 10.107, 23.858], [8.888, 8.363, 18.156], [9.741, 10.115, 23.85], [8.591, 1.365, 23.421], [7.335, 1.366, 21.836], [0.875, 10.046, 20.202], [8.713, 6.637, 20.134], [10.064, 1.368, 22.037], [4.808, 1.358, 22.036], [3.693, 8.158, 18.025], [7.059, 8.404, 14.548], [4.813, 4.861, 22.045], [3.344, 8.357, 23.433], [6.075, 3.137, 20.141], [4.86, 6.566, 18.757], [8.591, 4.865, 23.424], [10.067, 10.044, 18.541], [5.926, 10.111, 22.325], [1.242, 3.185, 20.129], [8.589, 3.028, 19.622], [3.379, 10.161, 19.545], [2.088, 1.37, 21.848], [4.812, 8.359, 22.042], [5.994, 2.99, 16.534], [7.301, 6.616, 23.803], [9.719, 7.976, 14.164], [0.682, 6.616, 22.333], [5.93, 6.611, 22.33], [3.347, 4.858, 23.438], [6.916, 1.264, 16.539], [7.204, 0.915, 14.639], [0.892, 8.421, 18.156], [6.171, 6.662, 20.266], [10.189, 3.22, 17.096], [6.205, 9.91, 14.335], [6.212, 5.059, 18.272], [8.432, 8.173, 13.146], [7.179, 5.847, 15.784], [5.27, 5.701, 13.464], [3.572, 8.039, 11.538], [5.601, 3.031, 13.624], [0.85, 0.992, 18.047], [0.792, 2.363, 13.425], [8.505, 0.882, 17.728], [1.841, 7.382, 15.412], [6.108, 7.872, 11.929], [7.778, 7.325, 9.556], [5.556, 10.242, 16.264]]}, "structure_after_r2SCAN": {"cell_angstrom": [10.5, 10.5, 29.0], "elements": "Si O O Si O O O O O O O O O O Si O O O O Si O Si O Si O O O Si O O Si O Si Si O O O O O Si O O Si Si Si Si Si O O O O O O Si Si O O O Si Si Si Si O O O O O O Si Si O O O O Hf O O Hf Hf O O Hf O O O O O Hf Hf O O Hf Hf O O Hf O O O O O Hf O O O Hf Hf Hf O O Hf O O O Hf O O O O O O O O Hf O Hf Hf Hf Hf O O O O O O O O Hf Hf Hf Hf O O O Rb Ti O Ti Rb O O Rb O Rb O Rb O Rb O", "tags": "100111110011010010000000101011011001100100010100000110010011110011111001221221222221111112221121211121212221121212221122112211212111221212221111111111111111111", "positions_angstrom": [[5.317, 4.71, 9.634], [6.033, 1.217, 6.177], [3.886, 8.082, 8.493], [0.64, 5.252, 11.056], [1.363, 9.326, 11.763], [10.179, 5.177, 12.348], [10.428, 10.447, 9.666], [8.052, 4.346, 11.347], [4.447, 2.524, 7.903], [1.002, 2.716, 5.14], [1.408, 3.862, 10.888], [7.607, 1.899, 11.2], [8.086, 0.843, 7.863], [1.538, 7.98, 9.629], [3.244, 1.565, 8.433], [6.092, 9.52, 7.709], [8.489, 4.084, 14.081], [9.304, 9.105, 7.912], [6.905, 5.936, 5.905], [1.547, 9.244, 5.744], [5.449, 5.414, 8.156], [9.769, 4.477, 8.373], [0.288, 3.91, 7.272], [2.596, 6.413, 5.867], [7.423, 10.047, 12.662], [10.462, 9.365, 5.465], [7.964, 10.175, 10.089], [6.982, 0.121, 6.879], [1.592, 6.464, 11.567], [6.357, 3.464, 9.58], [2.14, 1.703, 5.755], [7.765, 6.349, 12.708], [6.069, 6.343, 12.255], [4.805, 9.402, 8.68], [7.857, 9.764, 5.811], [8.951, 3.268, 9.126], [3.847, 4.272, 10.077], [8.753, 5.523, 7.682], [1.642, 5.239, 5.269], [2.909, 3.194, 10.928], [5.622, 3.816, 6.004], [9.032, 7.354, 5.848], [8.516, 5.862, 6.118], [8.122, 0.424, 11.558], [4.952, 2.414, 6.353], [10.401, 9.761, 11.21], [9.152, 8.893, 6.276], [4.192, 6.049, 5.847], [2.104, 0.169, 5.203], [2.278, 7.878, 5.162], [9.487, 4.816, 5.257], [2.803, 1.901, 9.914], [9.432, 8.504, 11.484], [5.515, 5.344, 6.52], [2.284, 7.912, 8.244], [5.212, 9.623, 10.23], [2.138, 6.531, 7.422], [2.01, 1.713, 7.391], [9.003, 10.384, 8.87], [2.03, 7.954, 11.177], [8.642, 4.895, 12.768], [7.779, 3.208, 10.276], [3.814, 0.082, 8.271], [1.738, 9.137, 7.347], [10.397, 5.413, 9.587], [9.721, 0.54, 11.992], [5.884, 5.769, 10.716], [3.255, 2.787, 12.38], [4.898, 8.996, 11.709], [0.465, 4.179, 5.682], [3.65, 2.209, 5.405], [4.771, 9.961, 12.982], [6.894, 10.469, 23.716], [1.646, 3.458, 23.733], [7.166, 8.687, 19.691], [1.646, 10.462, 23.721], [4.089, 6.955, 23.782], [1.883, 8.74, 19.587], [5.518, 3.458, 22.242], [9.333, 3.462, 23.779], [6.893, 3.465, 23.709], [0.273, 10.463, 22.249], [9.335, 6.965, 23.773], [0.716, 5.839, 17.897], [8.453, 5.613, 17.949], [8.293, 10.515, 19.961], [5.606, 1.53, 18.292], [4.714, 3.559, 18.206], [7.289, 5.208, 19.575], [1.646, 6.965, 23.732], [4.089, 3.453, 23.777], [0.275, 3.464, 22.258], [1.697, 5.356, 19.548], [3.084, 2.457, 18.385], [9.658, 5.212, 21.964], [4.603, 10.145, 18.308], [1.682, 8.71, 21.77], [5.786, 8.515, 18.173], [5.71, 10.283, 20.058], [2.984, 7.019, 20.014], [6.93, 8.712, 21.764], [9.668, 7.06, 18.519], [9.657, 8.714, 21.958], [0.471, 7.009, 20.137], [1.685, 5.215, 21.776], [8.188, 8.713, 23.346], [2.938, 1.705, 23.355], [7.172, 1.729, 19.685], [3.349, 5.115, 18.373], [6.932, 5.22, 21.76], [1.675, 1.684, 19.499], [4.089, 10.455, 23.78], [8.489, 8.718, 18.084], [9.335, 10.463, 23.772], [8.185, 1.713, 23.343], [6.929, 1.713, 21.758], [0.482, 10.402, 20.122], [8.315, 6.988, 20.056], [9.657, 1.716, 21.959], [4.402, 1.706, 21.958], [3.295, 8.495, 17.951], [6.948, 8.506, 14.565], [4.407, 5.209, 21.967], [2.938, 8.705, 23.355], [5.66, 3.459, 20.03], [4.466, 6.891, 18.687], [8.185, 5.212, 23.347], [9.685, 10.393, 18.477], [5.52, 10.459, 22.247], [0.889, 3.523, 20.012], [8.191, 3.387, 19.583], [2.992, 10.482, 19.502], [1.682, 1.718, 21.77], [4.406, 8.706, 21.964], [5.656, 3.267, 16.393], [6.895, 6.964, 23.726], [9.639, 8.191, 14.228], [0.276, 6.963, 22.255], [5.524, 6.959, 22.252], [2.941, 5.206, 23.36], [6.594, 1.554, 16.472], [7.069, 1.04, 14.628], [0.501, 8.772, 18.088], [5.779, 6.977, 20.18], [9.845, 3.574, 17.004], [6.081, 10.036, 14.384], [5.812, 5.384, 18.161], [8.34, 8.286, 13.214], [6.878, 5.916, 15.712], [5.212, 5.737, 13.376], [3.579, 8.073, 11.504], [5.596, 3.085, 13.429], [0.493, 1.312, 17.954], [0.786, 2.409, 13.555], [8.162, 1.247, 17.667], [1.594, 7.682, 15.701], [6.106, 7.937, 11.927], [7.872, 7.309, 9.62], [5.287, 10.468, 16.142]]}, "run_times": ["melt and quench of 2 cells with the learned potential PET-MAD, 64 runs (159 atoms): 2,963 to 5,869 s each on 4 vCPUs (AMD EPYC, Intel Xeon).", "r²SCAN relaxation, 126 runs (159 atoms): 98 to 1,283 s each on 16 vCPUs (AMD EPYC, Intel Xeon).", "HSE06 single point, 4 runs (159 atoms): 597 to 708 s each on 16 vCPUs (AMD EPYC)."]}